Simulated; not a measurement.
{"formula": "Ta2Cr4C3As3", "space_group": "C2/c", "property": "magnetic ground state among collinear orders", "method": {"name": "r²SCAN", "program": "dft", "known_error": "On metals of V to Ni other than oxides and halides in our tests, it told rightly whether a magnet has a net moment or is an antiferromagnet in 82 of 96, made strong magnets' net moments 14% too large on average, and gave moments to 13 of 22 that have no magnetic order. Its competing phases and elements may have used any of our builds. Put on one zero, their energies agreed within 0.13 meV per atom in nine of ten, but about one magnetic run in fifty ended in another state."}, "notes": ["The moments are spins alone, and a site's is that within a sphere whose radius is about 0.4 of its atom's shortest bond.", "A label such as Cr1 counts that element's sites, in the structure's order.", "The values with spin–orbit coupling rest on a further run, with no atom moved and the spins started along c. All the others leave it out.", "r²SCAN puts the magnetic metals Cr, Fe and Co too low in energy beside many of their compounds, so one that has been made can seem unstable, most of all where that element is among its competing phases.", "Plain r²SCAN's moments in the antiferromagnetic metals that we tested were about right where the measured ones are large, but 1 to 2 μB too high where those are about 2 μB or less. Plain r²SCAN also gives moments, small or large, to many metals that have no magnetic order."], "caution": "Some of these results are doubtful; see the notes after them.", "structure": {"cell": {"a": 9.727, "b": 5.586, "c": 11.826, "beta": 106.02}, "sites": [["Ta", "8f", 0.0534, 0.0862, 0.902], ["Cr", "8f", 0.1145, 0.4225, 0.0919], ["Cr", "8f", 0.2165, 0.4138, 0.4086], ["C", "4c", 0.25, 0.25, 0], ["C", "8f", 0.0821, 0.247, 0.5], ["As", "4e", 0, 0.5576, 0.25], ["As", "8f", 0.1785, 0.0956, 0.2495]], "relaxed_in": "r²SCAN", "starting_structure": "a calculated one from the Open Quantum Materials Database"}, "values": {"magnetic_order": "antiferromagnetic", "kind_of_order_is_decided_in_this_method": true, "net_moment_μB_per_formula_unit": 0.0, "site_moments_μB": {"Cr1": [2.2, -2.2], "Cr2": [2.21, -2.21], "As1": [0.09, -0.09], "As2": [0.08, -0.08]}, "with_spin_orbit": {"sizes_of_spin_moments_μB": {"Cr": 2.2}}, "without_it_on_the_same_k_points": {"sizes_of_spin_moments_μB": {"Cr": 2.2}}, "list_of_orders": [{"order": "spins opposed in half of the Cr2–Cr2 pairs at 2.80 Å, all of the Cr1–Cr1 pairs at 2.81 Å, all of the Cr1–Cr2 pairs at 2.81 Å and none at 3.62 Å", "energy_meV_per_magnetic_atom": -41}, {"order": "spins opposed in all of the Cr2–Cr2 pairs at 2.80 Å, none of the Cr1–Cr1 pairs at 2.81 Å, all of the Cr1–Cr2 pairs at 2.81 Å and none at 3.62 Å", "energy_meV_per_magnetic_atom": -31}, {"order": "the ground state's order (spins opposed in all of the Cr2–Cr2 pairs at 2.80 Å, all of the Cr1–Cr1 pairs at 2.81 Å, all of the Cr1–Cr2 pairs at 2.81 Å and none at 3.62 Å)", "energy_meV_per_magnetic_atom": -30}, {"order": "parallel spins", "energy_meV_per_magnetic_atom": 0}]}, "ground_state": {"method": "r²SCAN", "program": "dft", "energy_above_hull_meV_per_atom": 156}, "notes_on_the_results": {"notes": ["By their coarse meshes of k-points, the list's energies can be several meV off.", "Spins are opposed in all of the Cr2–Cr2 pairs at 2.77 Å and in all of the Cr1–Cr2 pairs at 2.78 Å. The spins form (001) layers 2.1 to 3.6 Å apart, two up and two down.", "This is the lowest state found from 60 collinear starts. The list's distances and energies, per Cr, are from rougher runs with fewer k-points, on the structure relaxed from parallel spins. With the two compared states relaxed and with the full k-points, this state lies 64 meV per Cr below parallel spins. The order that is lowest in the list ends 4.1 meV per Cr above this one. The list leaves out further states, from −16.8 up.", "By our own fit to the orders' energies, the couplings compete. So a non-collinear order, which this search leaves out, may be lower.", "This order ends lower than in the list, after a relaxation that strains the crystal by up to 1.6% and shifts atoms by up to 0.06 Å."]}}